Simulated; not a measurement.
{"formula": "Ba3Sr2Sb3", "space_group": "P6_3/mcm", "property": "relaxed structure and formation energy", "method": {"name": "r²SCAN+rVV10", "program": "dft", "known_error": "On compounds with a large volume per atom in our tests, it missed measured formation enthalpies by 0.06 eV per atom and volumes by 1.7% on average. Its competing phases and elements may have used any of our builds. Put on one zero, their energies agreed within 0.13 meV per atom in nine of ten, but about one magnetic run in fifty ended in another state."}, "notes": ["A learned potential took the relaxation's first steps, and DFT finished it. No distortion of lower symmetry was looked for, except any that an order of spins or orbitals brings, so the crystal may be unstable against one.", "The values with spin–orbit coupling rest on a further run, with no atom moved and the spins started along c. All the others leave it out.", "The formation energy is relative to bcc Ba, fcc Sr (ferromagnetic in r²SCAN+rVV10, unlike the real metal; the moments lower that metal by about 8 meV per Sr atom) and rhombohedral Sb.", "Our list of phases has no other structure of this formula, so none was compared.", "Its gap is called direct or indirect in the zone of the magnetic cell, which is twice as large as the crystal's primitive cell and folds its bands.", "r²SCAN+rVV10 can choose the wrong magnetic order, or give one to a crystal that really has none."], "structure": {"cell": {"a": 9.866, "c": 7.527}, "sites": [["Ba", "6g", 0.2551, 0, 0.25], ["Sr", "4d", "1/3", "2/3", 0], ["Sb", "6g", 0.6062, 0, 0.25]], "relaxed_in": "r²SCAN+rVV10", "before_relaxation": {"source": "a calculated one, made by putting other elements into a structure from the Materials Project or the Crystallography Open Database and relaxing it with the learned potential PET-OMat", "space_group": "P6_3/mcm", "cell": {"a": 9.983, "c": 7.653}, "sites": [["Ba", "6g", 0.2573, 0, 0.25], ["Sr", "4d", "1/3", "2/3", 0], ["Sb", "6g", 0.6073, 0, 0.25]]}}, "values": {"formation_energy_eV_per_atom": -1.237, "energy_above_hull_meV_per_atom": 9, "cohesive_energy_eV_per_atom": 3.61, "band_gap_eV": 0.43, "gap_is_direct": true, "least_direct_gap_eV": 0.43, "density_g_per_cm3": 4.99, "volume_Å3_per_atom": 39.66, "magnetic_order": "antiferromagnetic", "kind_of_order_is_decided_in_this_method": true, "net_moment_μB_per_formula_unit": 0.0, "formation_energy_with_spin_orbit_eV_per_atom": -1.239, "band_gap_with_spin_orbit_eV": 0.41, "dimensions_of_bonding": 3, "is_polar": false, "nearest_neighbours_Å": {"Ba–Sb": 3.41, "Sr–Sb": 3.57}, "neighbours": {"Ba": "5 Sb (2 at 3.41, 1 at 3.46 and 2 at 4.00 Å), 4 Sr at 4.18 Å and 2 Ba at 4.36 Å", "Sr": "6 Sb at 3.57 Å, 2 Sr at 3.76 Å and 6 Ba at 4.18 Å", "Sb": "5 Ba (2 at 3.41, 1 at 3.46 and 2 at 4.00 Å) and 4 Sr at 3.57 Å"}, "lowest_mixture_of_other_formulas": [{"formula": "Ba5Sb3", "space_group": "P6_3/mcm", "share_of_atoms": 0.6, "formation_energy_eV_per_atom": -1.262, "structure_is_from": "the Materials Project"}, {"formula": "Sr5Sb3", "space_group": "P6_3/mcm", "share_of_atoms": 0.4, "formation_energy_eV_per_atom": -1.224, "structure_is_from": "the Materials Project"}], "energy_above_that_mixture_meV_per_atom": 9}, "notes_on_the_results": {"notes": ["The hull is built from a list of measured and predicted phases of these elements, in the same method. Most of those were relaxed by a learned potential and then loosely by DFT, which in a few left the potential's cell as it was. Unlike the crystal, the competing phases and elements weren't searched for opposed orders of spins that no one atom holds, which could lower some of them.", "Each spin is spread over several atoms or lies between them. The spin density's absolute value adds up to 0.89 μB per formula unit, and the moments within atomic spheres, without their signs, to 0.10. The state that counts as parallel spins has a net moment of 1.00 μB per formula unit."]}, "run_times": {"relaxation_and_ground_state": ["The learned potential PET-MAD, first guess at the structure, which DFT may not use (16 atoms): 18 s on 4 vCPUs (AMD EPYC).", "r²SCAN+rVV10 single point, 4 runs (16 atoms): from 14 s (36 k-points, light settings) to 41 s (36 k-points, spin-polarised, light settings) on 4 vCPUs (AMD EPYC), summing to 1.8 min.", "r²SCAN+rVV10 single point, 8 runs (spin-polarised, light settings): from 10 s (16 atoms, 36 k-points) to 38 s (32 atoms, 32 k-points) on 16 vCPUs (AMD EPYC), summing to 2.9 min.", "r²SCAN+rVV10 relaxation, 5 runs (16 atoms): from 14 s (36 k-points, 5 steps) to 33 s (80 k-points, spin-polarised, 7 steps) on 16 vCPUs (AMD EPYC), summing to 99 s.", "r²SCAN+rVV10 single point, 15 runs (spin-polarised): from 11 s (16 atoms, 16 k-points, light settings) to 4.0 min (32 atoms, 40 k-points) on 4 vCPUs (Intel Xeon), summing to 17 min.", "r²SCAN+rVV10 single point, 3 runs (32 atoms, spin-polarised): from 84 s to 4.2 min (both of those: 144 k-points) on 16 vCPUs (Intel Xeon), summing to 7.3 min.", "r²SCAN+rVV10 relaxation (32 atoms, 48 k-points, spin-polarised, 3 steps): 94 s on 16 vCPUs (Intel Xeon).", "r²SCAN+rVV10 single point with band energies, 3 runs (32 atoms, spin-polarised): from 37 s (16 k-points, bands at 9 k-points) to 4.8 min (48 k-points, bands at 35 k-points) on 16 vCPUs (Intel Xeon), summing to 8.1 min.", "r²SCAN+rVV10+SOC single point with band energies (32 atoms, 16 k-points, bands at 9 k-points): 46 min on 16 vCPUs (Intel Xeon).", "Together these used 19 vCPU-hours."]}}